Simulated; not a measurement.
{"formula": "Ca4Al6O12S", "space_group": "I-43m", "property": "relaxed structure and formation energy", "method": {"name": "r²SCAN", "program": "dft", "known_error": "On oxides and halides in our tests, it missed measured formation enthalpies by 0.07 eV per atom and volumes by 1% on average. Its competing phases and elements may have used any of our builds. Put on one zero, their energies agreed within 0.13 meV per atom in nine of ten, but about one magnetic run in fifty ended in another state."}, "notes": ["A learned potential took the relaxation's first steps, and DFT finished it. No distortion of lower symmetry was looked for, except any that an order of spins or orbitals brings, so the crystal may be unstable against one.", "The hull is built from a list of measured and predicted phases of these elements, in the same method. Most of those were relaxed by a learned potential and then loosely by DFT, which in a few left the potential's cell as it was.", "Our list of phases has no other structure of this formula, so none was compared.", "The gap in r²SCAN is typically 20 to 30% too narrow, by our tests."], "values": {"formation_energy_eV_per_atom": -3.24, "energy_above_hull_meV_per_atom": 11, "cohesive_energy_eV_per_atom": 6.15, "band_gap_eV": 4.25, "gap_is_direct": true, "least_direct_gap_eV": 4.25, "density_g_per_cm3": 2.47, "volume_Å3_per_atom": 15.97, "magnetic_order": "none", "dimensions_of_bonding": 3, "is_polar": false, "nearest_neighbours_Å": {"Al–O": 1.75, "Ca–O": 2.27, "Ca–S": 2.78}, "neighbours": {"Ca": "3 O at 2.27 Å and 1 S at 2.78 Å [CaO₃S tetrahedron, angles 103 to 115°]", "Al": "4 O at 1.75 Å [AlO₄ tetrahedron, angles 107 to 115°]", "O": "2 Al at 1.75 Å (131° apart) and 1 Ca at 2.27 Å", "S": "4 Ca at 2.78 Å"}, "shortest_distances_of_other_pairs_Å": {"Al–Al": 3.19, "Ca–Al": 3.38}, "lowest_mixture_of_other_formulas": [{"formula": "CaAl2O4", "space_group": "P2_1/m", "share_of_atoms": 0.913, "formation_energy_eV_per_atom": -3.327, "structure_is_from": "the Materials Project"}, {"formula": "CaS", "space_group": "Fm-3m", "share_of_atoms": 0.087, "formation_energy_eV_per_atom": -2.461, "structure_is_from": "the Materials Project"}], "energy_above_that_mixture_meV_per_atom": 11}, "structure": {"cell": {"a": 9.023}, "sites": [["Ca", "8c", 0.1777, 0.1777, 0.1777], ["Al", "12d", 0.25, 0.5, 0], ["O", "24g", 0.1461, 0.1461, 0.4253], ["S", "2a", 0, 0, 0]], "relaxed_in": "r²SCAN", "before_relaxation": {"source": "a calculated one from the Materials Project", "space_group": "I-43m", "cell": {"a": 9.097}, "sites": [["Ca", "8c", 0.1767, 0.1767, 0.1767], ["Al", "12d", 0.25, 0.5, 0], ["O", "24g", 0.1455, 0.1455, 0.4241], ["S", "2a", 0, 0, 0]]}}, "notes_on_the_results": {"notes": ["Through its 3 O and 1 S, Ca shares corners with 3 Ca (Ca–S–Ca 109°) and 6 Al. Through its 4 O, Al shares corners with 4 Ca and 4 Al (Al–O–Al 131°).", "The formation energy is relative to fcc Ca, fcc Al, O₂ molecules and orthorhombic S₈.", "The relaxed crystal is itself among the listed phases, one from the Materials Project, and the Materials Project or the COD lists a sample in its space group.", "No moments survive from a start with parallel spins.", "The band gap is direct, at Γ."]}, "run_times": {"relaxation_and_ground_state": ["r²SCAN single point, 2 runs (23 atoms): 9 s (3×3×3 k-mesh, spin-polarised) and 9 s (5×5×5 k-mesh) on 4 vCPUs (AMD EPYC).", "r²SCAN relaxation (23 atoms, 3×3×3 k-mesh, 4 steps): 8 s on 4 vCPUs (AMD EPYC).", "r²SCAN single point with band energies, 2 runs (23 atoms, 3×3×3 k-mesh): 6 s (bands at 2 k-points) and 12 s (bands at 19 k-points) on 4 vCPUs (AMD EPYC).", "Together these used 2.9 vCPU-minutes."]}}